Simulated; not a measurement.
{"formula": "Na5Pr4Ge4O16F", "space_group": "I-4", "property": "second-order optical susceptibility", "method": {"name": "r²SCAN perturbation theory to third order, for the electrons at low frequency with the ions held", "program": "Our DFT code, with our own scripts for the figures over directions", "known_error": "In our tests on 17 crystals with gaps over 1.5 eV in r²SCAN, a main entry was typically 15% from the one measured with infrared light and at worst 3 times it, in NaNO₂, and small entries were far rougher."}, "notes": ["The response has local fields but no excitons, and keeps r²SCAN's own gap, which is about 4.5 eV on its k-mesh, though a mesh can miss the band edges.", "d is half of χ⁽²⁾, in Voigt's notation with x, y and z along a, b and c. Symmetry, and Kleinman's at low frequency, gives the entries that aren't listed, and all change sign in the inverted crystal.", "A powder's d is Kurtz and Perry's root mean square over orientations, which ignores phase matching. The largest d is a size, without its sign.", "The tests that give the known error had no compound of Pr.", "The remaining notes are on the crystal's structure and ground state.", "Pr is calculated as trivalent, with its 4f electrons held in the core, so their moment and levels are left out. Its PAW file is pslibrary's, regenerated with an added f projector that was set by agreement with VASP.", "Pr's filled 4f level can really lie above the anions' bands, and narrow the gap greatly.", "The gap in r²SCAN is usually too narrow, unless a real 4f level lies inside it."], "structure": {"cell": {"a": 12.128, "c": 5.711}, "sites": [["Na", "2a", 0, 0, 0], ["Na", "8g", 0.0868, 0.3953, 0.4741], ["Pr", "8g", 0.116, 0.8177, 0.4743], ["Ge", "8g", 0.1018, 0.248, 0.9895], ["O", "8g", 0.0351, 0.2195, 0.7236], ["O", "8g", 0.0458, 0.1723, 0.2205], ["O", "8g", 0.1061, 0.3902, 0.0445], ["O", "8g", 0.2039, 0.7618, 0.0748], ["F", "2b", 0, 0, 0.5]], "relaxed_in": "r²SCAN", "starting_structure": "a calculated one from the Materials Project"}, "values": {"powder_d_pm_per_V": 0.32, "largest_d_with_pump_and_harmonic_polarised_alike_pm_per_V": 0.44, "light_polarised_for_that_d": "at θ = 55° from z and φ = −3° from x", "d_pm_per_V": {"d31": -0.38, "d14": 0.04}, "refractive_indices_for_light_polarised": {"across c": 1.777, "along c": 1.803}, "miller_ratio_pm_per_V": 0.03}, "ground_state": {"method": "r²SCAN", "program": "our DFT code", "energy_above_hull_meV_per_atom": 3, "magnetic_order_without_4f_moments": "none"}, "notes_on_the_results": {"notes": ["Miller's ratio is the powder's d over the cube of the mean linear susceptibility. The run bounds its own numerical error at 0.01 pm/V in an entry of d."]}, "run_times": {"this_property": ["Our DFT code, r²SCAN DFPT Raman tensors and χ⁽²⁾ with their ground state (30 atoms, 3×3×3 k-mesh, 4×4×4 k-mesh for the field's response in a reduced basis): 23 min on 16 vCPUs (AMD EPYC)."]}}